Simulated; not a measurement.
{"formula": "Cs3TmY2Te6", "space_group": "C2/m", "property": "relaxed structure and formation energy", "method": {"name": "r²SCAN+rVV10", "program": "our DFT code"}, "notes": ["A learned potential took the relaxation's first steps, and DFT finished it. No distortion of lower symmetry was looked for, except any that an order of spins or orbitals brings, so the crystal may be unstable against one.", "The values with spin–orbit coupling rest on a further run, with no atom moved. All the others leave it out. In our tests on six compounds, our DFT code and VASP differed by 0.01 eV per atom on average in the coupling's effect on the formation energy.", "The hull is built from a list of measured and predicted phases of these elements, in the same method. Most of those were relaxed by a learned potential and then loosely by DFT, which in a few left the potential's cell as it was.", "A label such as Cs1 counts that element's sites, in the structure's order.", "The formation energy is relative to bcc Cs, hcp Tm (taken without spin, though weak 5d moments would lower that metal by about 25 meV per atom in r²SCAN with 4f frozen), hcp Y (ferromagnetic in r²SCAN+rVV10, unlike the real metal; the moments lower that metal by about 40 meV per Y atom) and trigonal Te.", "Our list of phases has no other structure of this formula, so none was compared.", "Tm is calculated as trivalent, with its 4f electrons held in the core, so their moment and levels are left out. Its PAW file is pslibrary's, regenerated with an added f projector that was set by agreement with VASP.", "Holding 4f in the core leaves false steps in formation energy from one lanthanide to the next. The energy above the hull mostly cancels these steps. A frozen 4f shell overstates the lanthanides' contraction. In our r²SCAN tests against measured cells, insulators' volumes were typically 2% too large with Pr or Nd and 1 to 2% too small with Dy to Tm, against 0.5% too large with Y, La or Lu. Tm's empty 4f level may really lie below the conduction band, and narrow the gap.", "The gap in r²SCAN+rVV10 is typically 20 to 30% too narrow, by our tests.", "With spin–orbit coupling a gap in r²SCAN+rVV10 is usually too narrow, so it needn't be nearer the real one than the gap without.", "Its values with spin–orbit coupling are our DFT code's without it, plus the changes that VASP finds in r²SCAN, since our DFT code can't add it with our PAW files that hold 4f electrons in the core."], "values": {"formation_energy_eV_per_atom": -1.658, "energy_above_hull_meV_per_atom": 2, "band_gap_eV": 1.55, "gap_is_direct": false, "least_direct_gap_eV": 2.16, "density_g_per_cm3": 5.43, "volume_Å3_per_atom": 38.52, "magnetic_order_without_4f_moments": "none", "formation_energy_with_spin_orbit_eV_per_atom": -1.646, "band_gap_with_spin_orbit_eV": 1.26, "least_direct_gap_with_spin_orbit_eV": 2.01, "dimensions_of_bonding": 3, "is_polar": false, "nearest_neighbours_Å": {"Tm–Te": 3.07, "Y–Te": 3.1, "Cs–Te": 3.76}, "neighbours": {"Cs1": "6 Te (4 at 3.76 and 2 at 3.78 Å)", "Cs2": "6 Te (2 at 3.76, 2 at 3.77 and 2 at 3.78 Å)", "Tm": "6 Te at 3.07 Å [TmTe₆ octahedron]", "Y": "6 Te at 3.10 Å [YTe₆ octahedron, angles 86 to 93°]", "Te1": "1 Tm at 3.07 Å, 2 Y at 3.10 Å and 3 Cs (2 at 3.77 and 1 at 3.78 Å)", "Te2": "1 Tm at 3.07 Å, 2 Y at 3.10 Å and 3 Cs (2 at 3.76 and 1 at 3.78 Å)"}, "lowest_mixture_of_other_formulas": [{"formula": "CsYTe2", "space_group": "P6_3/mmc", "share_of_atoms": 0.667, "formation_energy_eV_per_atom": -1.673, "structure_is_by_analogy": true}, {"formula": "CsTmTe2", "space_group": "P6_3/mmc", "share_of_atoms": 0.333, "formation_energy_eV_per_atom": -1.633, "structure_is_by_analogy": true}], "energy_above_that_mixture_meV_per_atom": 2}, "structure": {"cell": {"a": 7.766, "b": 13.451, "c": 9.221, "beta": 106.3}, "sites": [["Cs", "2a", 0, 0, 0], ["Cs", "4g", 0, 0.3319, 0], ["Tm", "2d", 0, 0.5, 0.5], ["Y", "4h", 0, 0.1665, 0.5], ["Te", "4i", 0.2341, 0, 0.6911], ["Te", "8j", 0.2283, 0.3351, 0.6904]], "relaxed_in": "r²SCAN+rVV10", "before_relaxation": {"source": "a calculated one from the Alexandria database", "space_group": "C2/m", "cell": {"a": 7.864, "b": 13.622, "c": 9.288, "beta": 106.4}, "sites": [["Cs", "2a", 0, 0, 0], ["Cs", "4g", 0, 0.3322, 0], ["Tm", "2d", 0, 0.5, 0.5], ["Y", "4h", 0, 0.1665, 0.5], ["Te", "4i", 0.233, 0, 0.6895], ["Te", "8j", 0.2281, 0.3349, 0.689]]}}, "notes_on_the_results": {"notes": ["Through its 6 Te, Tm shares edges with 6 Y. Through its 6 Te, Y shares edges with 3 Tm and 3 Y. That count leaves out Cs.", "No moments survive from a start with parallel spins.", "The band gap is indirect, from Γ to the zone-boundary point k = (0, 1, 0). The least direct gap lies at a point near k = (0.51, 0.29, −0.46). Here k is in the reciprocal axes of the conventional cell.", "In VASP's r²SCAN, the gap with spin–orbit coupling is 1.30 eV, against 1.60 eV without it. Its band edges weren't searched for again with spin–orbit coupling, so its gap with that may be too wide."], "on_the_method": {"known_error": "On compounds with a large volume per atom in our tests, it missed measured formation enthalpies by 0.06 eV per atom and volumes by 1.7% on average. Its competing phases and elements may have used any of our builds. Put on one zero, their energies agreed within 0.13 meV per atom in nine of ten, but about one magnetic run in fifty ended in another state."}}, "run_times": {"relaxation_and_ground_state": ["The learned potential PET-OMat, first guess at the structure, which DFT may not use (12 atoms): 8 s on 4 vCPUs (AMD EPYC).", "Our DFT code, r²SCAN+rVV10 single point (12 atoms, 3×3×3 k-mesh, spin-polarised): 28 s on 4 vCPUs (Intel Xeon).", "Our DFT code, r²SCAN+rVV10 relaxation, 2 runs (12 atoms): 21 s (100 k-points, 2 steps) and 24 s (3×3×3 k-mesh, 6 steps) on 16 vCPUs (Intel Xeon).", "Our DFT code, r²SCAN+rVV10 single point with band energies, 3 runs (12 atoms, 3×3×3 k-mesh): from 14 s (bands at 65 k-points) to 26 s (bands at 52 k-points) on 16 vCPUs (Intel Xeon), summing to 58 s.", "Our DFT code, r²SCAN+rVV10 single point with band energies (12 atoms, 3×3×3 k-mesh, bands at 8 k-points): 28 s on 4 vCPUs (Intel Xeon)."]}}